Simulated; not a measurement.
{"property": "capture of carriers at a defect's level", "host": "α-Al₂O₃", "formula": "Al2O3", "space_group": "R-3c", "defect": "C on a site of Al next to C on a site of O", "symbol": "C_Al–C_O", "level": "(-1/-2)", "method": "Every value is calculated by DFT, and not measured, in our plane-wave PAW DFT code. Each is under its method's name: the screened hybrid HSE06; DD-r²SCAN, which is r²SCAN with a share of 1/ε∞ = 0.322 of unscreened exact exchange; the middle-range hybrid HISS; or plain r²SCAN, whose gap is too narrow. The cell has 190 sites, on r²SCAN's lattice, with one mean-value k-point and smooth cutoffs centred on 510 eV (HSE06 and HISS) and 540 eV (DD-r²SCAN and r²SCAN). Each charge's start came from a search of many sites, shapes and spins in r²SCAN and HSE06, on an earlier build. HSE06 relaxed those starts. To find two states that a downhill path joins, one charge's structure is then given the other charge and relaxed. Each method relaxed both states at those spins, and followed each along the line through the minima, with closed shells kept unpolarised. Lower electronic states were searched for at both minima's structures, and not at the other points. The points take a looser SCF tolerance than the default, which moved a test's energy by under 0.2 meV. Where the carrier leaves its orbital on the defect, the difference of the two curves is extended as a straight line. Levels have Kumagai and Oba's correction (Phys. Rev. B 89, 195205), and count from that method's own band edges. The ions beyond the cell are added, as a second vibration that a point charge displaces, to the relaxation energies, Huang–Rhys factors, light, barriers and cross-sections. Cross-sections follow Alkauskas, Yan and Van de Walle (Phys. Rev. B 90, 075202), on each method's anharmonic curves. All take HSE06's electron–phonon coupling with the bands within 26 meV of the edge, uncorrected for the cell's charge, and a point charge's Sommerfeld factor at HSE06's harmonic mean mass. That analysis is by our own code. There is no spin–orbit coupling, dispersion term, vibrational entropy or narrowing of the gap by vibrations.", "lab_check": {"result": "This kind missed most of the marks that were set before it was compared with measurements. Only its levels passed. The figures are HSE06's, mostly for Si, Ge and GaN, and no gate oxide or silicon nitride was checked.", "levels": "Passed in HSE06 and DD-r²SCAN, and missed in the other two. 55 of 57 were found, and missed by 0.13 eV on average (10% of the gap), and by up to 0.67. DD-r²SCAN's missed by 0.13, HISS's by 0.18 and r²SCAN's by 0.28. Differences within a host missed by 0.14 eV, which is 90% of their mean size, though those over 0.2 eV had the right sign in 93% of pairs. The only three in oxides (Ga₂O₃ and ZnO) were all about 0.4 eV too shallow (34 to 71% of their depth). HSE06's gaps of GaN and AlN are 8% too narrow, and the other hybrids' 5 to 16% too wide. Oxides' gaps may be further off.", "relaxation_energies": "Missed. 20 were too large by 0.17 eV on average (53% of the measured mean), as an offset and not a factor, and the other hybrids' were larger still. In GaN about 0.07 eV of that comes from how the measured ones are defined. Changes within a host were good to 28%, and those over 0.1 eV had the right sign in 96% of pairs. Ten phonon energies were 37% too low, largely as they leave out the ions beyond the cell.", "light": "Missed. All 16 energies were too low, by 0.45 eV on average (17%; DD-r²SCAN's missed by 12% and HISS's by 11%) and by up to 1.3 in ZnO, though changes over 0.2 eV within a host all had the right sign. Ten widths in GaN were within 11% on average, but their order was unreliable.", "cross_sections": "Missed badly. 30 of 44 got a value. The 16 that release under three times their relaxation energy were off by a median factor of 10, and by up to 10⁵. The other 14 were off by a median factor of about 6,000, and by up to 10¹⁰ or more, nearly all too low, as were all 7 at attractive centres.", "barriers": "Missed. The cross-sections' own had a value for only 11, which missed by 0.02 eV on average, or as much as their size. Of the 16 classical barriers on the curves, 8 were under 0.1 eV, and the rest were 0.12 to 2.3 eV. So a high barrier or a small cross-section here doesn't show that the real capture is slow."}, "known_error": "A random sample, of 69 levels of 25 defects, was repeated in HSE06 in a cell about twice as large, at one k-point. In gaps over 2 eV the levels moved by 0.3% of the gap on average, the relaxation energies by 1.5% of their mean and the barriers by 5% of theirs. In narrower gaps those were 1.3%, 7% and 27%, the last mostly in a few cases. Cross-sections typically moved under twofold, but at worst by over 10⁵ (in Ge). By the later, fuller set of those repeats, about one in nine distances between the minima, and one in seven Huang–Rhys factors, moved by 10% or more. Searching 26 crossings in all coordinates changed their barriers by about 20% of their mean, and lowered 5 by over 0.1 eV. In a small cell, VASP's HSE06 repeated 172 sums of the two relaxation energies to 0.3% of their mean in the wider gaps, and to 0.5% in the narrower. In one more it ended in another electronic state, and was 55% higher. A barrier that rests on an extended curve is rough. Searching 61 defects again, with three times the random moves, found a lower state at 7 of their 183 stable charges (4%).", "definitions": "Q is the mass-weighted distance along the straight line from the higher charge's minimum (x = 0) to the lower's (x = 1). A charge's relaxation energy is its energy at the other's structure above its own minimum. Its phonon energy is from the cell's curvature along Q about that minimum, and its Huang–Rhys factor counts the phonons in its relaxation. A barrier on the curves is the least classical energy at which the two states meet, with the carrier at its band's edge. Tunnelling or a crossing off the line can make a real activation energy far lower, and a repulsive centre's field adds to it. Marcus's is (released − λ)²/4λ, for the mean relaxation energy λ, where the two are within twofold. A capture is inverted if it releases more than the final charge's relaxation energy. Light's energies are vertical ones, between the level and that band's edge. They're given where they lie in the gap and both charges keep the carrier on the defect, and don't show that it glows. A width is at half height, for a Gaussian. It takes one vibration along the line for all those in the cell, and so is narrower than they would give wherever soft and stiff ones both take part. A cross-section is for direct capture by many phonons alone, into one final structure, and is the coefficient over √(3kT/m), with the density-of-states mass. It leaves out capture through excited or hydrogen-like states, other vibrations, Auger capture and light, so a real one can be far larger. The carrier is taken to be in its band, though many oxides trap holes by themselves. A host's atom between the sites, with an empty site beside it, has sometimes just swung aside by about 1 Å, with its bonds whole. A small v is a vacancy.", "notes_with_values_in_HSE06_unless_they_name_another_method": ["Some of these results are doubtful; see the notes after them."], "band_gap_eV": {"HSE06": 8.11, "DD-r²SCAN": 10.15, "HISS": 9.45, "r²SCAN": 7.15}, "level_above_valence_band_eV": {"HSE06": 6.24, "DD-r²SCAN": 7.2, "HISS": 6.87, "r²SCAN": 5.35}, "distance_between_the_minima_u½Å": {"HSE06": 1.63, "DD-r²SCAN": 1.65, "HISS": 1.64, "r²SCAN": 1.65}, "longest_move_of_an_atom_Å": {"HSE06": 0.27, "DD-r²SCAN": 0.27, "HISS": 0.27, "r²SCAN": 0.28}, "part_of_each_relaxation_energy_from_ions_beyond_the_cell_eV": 0.39, "states": [{"charge": -1, "net_spin_μB": 0, "structure_in_HSE06": "One C lies 0.99 Å from a 6-fold site of Al, with 1 C at 1.23 Å and 1 O at 1.27 Å. One C lies on a 4-fold site of O, with 1 C at 1.23 Å, 3 Al at 2.01 to 2.11 Å and 2 O at 2.47 to 2.61 Å. Those two atoms are 1.23 Å apart.", "relaxation_energy_eV": {"HSE06": 2.08, "DD-r²SCAN": 2.28, "HISS": 2.27, "r²SCAN": 2.04}, "phonon_energy_meV": {"HSE06": 71, "DD-r²SCAN": 74, "HISS": 74, "r²SCAN": 72}, "Huang_Rhys_factor": {"HSE06": 27.0, "DD-r²SCAN": 29.0, "HISS": 29.0, "r²SCAN": 26.0}}, {"charge": -2, "net_spin_μB": 1, "structure_in_HSE06": "One C lies 0.72 Å from a 6-fold site of Al, with 1 C at 1.30 Å and 1 O at 1.42 Å. One C lies on a 4-fold site of O, with 1 C at 1.30 Å and 3 Al at 1.92 to 2.05 Å. Those two atoms are 1.30 Å apart.", "relaxation_energy_eV": {"HSE06": 2.2, "DD-r²SCAN": 2.41, "HISS": 2.37, "r²SCAN": 2.15}, "phonon_energy_meV": {"HSE06": 83, "DD-r²SCAN": 87, "HISS": 88, "r²SCAN": 80}, "Huang_Rhys_factor": {"HSE06": 25.0, "DD-r²SCAN": 27.0, "HISS": 26.0, "r²SCAN": 26.0}}], "electron_capture": {"reaction": "C_Al–C_O(-1) + e⁻ → C_Al–C_O(-2)", "centre": "repulsive", "energy_released_eV": {"HSE06": 1.88, "DD-r²SCAN": 2.94, "HISS": 2.57, "r²SCAN": 1.8}, "barrier_rests_on_an_extended_curve_in": "DD-r²SCAN and HISS", "barrier_on_the_curves_eV": {"HSE06": 0.01, "DD-r²SCAN": 0.04, "HISS": 0.01, "r²SCAN": 0.02}, "Marcus's_barrier_eV": {"HSE06": 0.01, "DD-r²SCAN": 0.04, "HISS": 0.01, "r²SCAN": 0.01}, "emitted_light_eV": {"DD-r²SCAN": 0.54, "HISS": 0.2}, "absorbed_light_that_frees_the_carrier_eV": {"HSE06": 3.96, "DD-r²SCAN": 5.22, "HISS": 4.84, "r²SCAN": 3.84}, "direct_multiphonon_cross_section_at_300_K_cm²": {"HSE06": 1.5e-17, "DD-r²SCAN": 1.1e-17, "HISS": 2.1e-17, "r²SCAN": 1.5e-17}, "its_range_among_the_hybrids_in_decades": 0.3, "in_HSE06": {"coupling_eV_per_u½Å": 0.031, "coupling_taken_at": "C_Al–C_O(-2)", "Sommerfeld_factor_at_300_K": 0.011, "coefficient_at_300_K_cm³_per_s": 2.8e-10, "cross_section_cm²": {"150 K": 4.1e-18, "450 K": 2.5e-17}, "its_activation_energy_near_300_K_eV": 0.04}}, "hole_capture": {"reaction": "C_Al–C_O(-2) + h⁺ → C_Al–C_O(-1)", "centre": "attractive", "energy_released_eV": {"HSE06": 6.24, "DD-r²SCAN": 7.2, "HISS": 6.87, "r²SCAN": 5.35}, "barrier_on_the_curves_eV": {"HSE06": "over 2.5", "DD-r²SCAN": "over 2.5", "HISS": "over 2.5"}, "Marcus's_barrier_eV": {"HSE06": 1.97, "DD-r²SCAN": "over 2.5", "HISS": 2.24, "r²SCAN": 1.27}, "emitted_light_eV": {"HSE06": 4.16, "DD-r²SCAN": 4.92, "HISS": 4.61, "r²SCAN": 3.31}, "its_width_at_0_K_eV": {"HSE06": 0.91, "DD-r²SCAN": 0.96, "HISS": 0.97, "r²SCAN": 0.88}, "absorbed_light_that_frees_the_carrier_eV": {"DD-r²SCAN": 9.61, "HISS": 9.24}, "doubts_on_the_cross_section": "An attractive centre often captures much faster through its hydrogen-like states.", "direct_multiphonon_cross_section_at_300_K_cm²": {"HSE06": "under 1e-24", "DD-r²SCAN": "under 1e-24", "HISS": "under 1e-24", "r²SCAN": "under 1e-24"}, "in_HSE06": {"coupling_eV_per_u½Å": 0.027, "coupling_taken_at": "C_Al–C_O(-1)", "Sommerfeld_factor_at_300_K": 31.0}}, "agreement_between_methods": {"the_level_lies": {"in the gap's upper half": "HSE06, DD-r²SCAN, HISS and r²SCAN"}, "the_lower_barrier_on_the_curves_is": {"the electron's": "HSE06, DD-r²SCAN, HISS and r²SCAN"}, "the_electron's_capture_is": {"not inverted": "HSE06 and r²SCAN", "inverted": "DD-r²SCAN and HISS"}, "the_hole's_capture_is": {"inverted": "HSE06, DD-r²SCAN, HISS and r²SCAN"}, "range_of_λ_among_the_hybrids_as_percent_of_its_mean": 9}, "atoms_in_HSE06": {"orbital_that_takes_the_carrier": "By Löwdin's projections at x = 0.5 and one k-point, which can make like atoms differ, it has 52% on C1 (mostly p), 15% on C2 (mostly p), 7% on O1 (mostly p) and 6% on Al1 (mostly p), and 1% on the half of the atoms that is furthest from the defect.", "bonds_and_near_distances_that_change_most_Å_from_-1_to_-2": ["Al5–O1 2.168 → 1.981", "O1–C1 1.268 → 1.422", "Al4–O1 2.149 → 2.038", "Al1–C2 2.014 → 1.919", "Al6–O1 2.042 → 1.966", "Al2–O3 1.883 → 1.953"], "columns": "atom | place at x = 0, in Å from the defect's middle | move to x = 1, in Å | moments at x = 0 and 1, in μB | Bader charges likewise", "nearest_atoms": ["C1 | -0.50 0.36 -0.01 | 0.09 0.14 -0.21 | 0.00 0.57 | 0.36 0.26", "C2 | 0.50 -0.36 0.01 | -0.03 -0.07 0.03 | 0.00 0.08 | -0.64 -1.30", "O1 | -1.71 0.74 0.01 | -0.09 -0.09 0.05 | 0.00 0.10 | -1.48 -1.48", "Al1 | -0.32 -1.96 0.91 | 0.01 0.01 -0.02 | 0.00 0.03 | 2.56 2.54", "Al2 | 2.07 -0.41 -1.37 | -0.08 0.02 0.05 | 0.00 0.02 | 2.57 2.56", "Al3 | 2.13 -0.51 1.34 | -0.06 -0.01 -0.03 | 0.00 0.00 | 2.58 2.57", "O2 | 0.51 2.50 0.06 | 0.05 0.07 0.01 | 0.00 0.06 | -1.67 -1.67", "Al4 | -2.61 -0.58 -1.42 | 0.03 0.02 0.05 | 0.00 0.01 | 2.58 2.59", "Al5 | -2.70 -0.60 1.40 | 0.05 0.02 -0.03 | 0.00 0.01 | 2.58 2.58", "Al6 | -2.63 2.32 0.92 | 0.03 -0.07 -0.05 | 0.00 0.01 | 2.59 2.59", "O3 | 3.78 -0.39 -2.16 | -0.02 0.01 0.01 | 0.00 0.00 | -1.73 -1.73"]}, "curves_in_HSE06": {"columns": "x | Q in u½Å | the cell's energy in eV above its own minimum, of C_Al–C_O(-1) | of C_Al–C_O(-2). Brackets mark a point that the curve leaves out, as one charge's electrons are changing their state there or before it, and a dash one that wasn't obtained.", "points": ["-1.31 | -2.15 | 2.614 | –", "-0.96 | -1.57 | 1.399 | –", "-0.62 | -1.01 | 0.591 | –", "-0.29 | -0.48 | 0.133 | (2.488)", "0.00 | 0.00 | 0.000 | 1.800", "0.25 | 0.41 | 0.103 | 1.106", "0.50 | 0.82 | 0.417 | 0.524", "0.75 | 1.23 | 0.946 | 0.137", "1.00 | 1.63 | 1.685 | 0.000", "1.26 | 2.05 | 2.646 | 0.147", "1.52 | 2.48 | 3.819 | 0.597", "1.79 | 2.93 | 5.254 | 1.388", "2.10 | 3.43 | 7.010 | 2.578"]}, "host_crystal": {"primitive_cell_Å": ["-4.7596 0.0000 0.0000", "2.3798 -4.1219 0.0000", "-2.3798 1.3740 4.3321"], "supercell_matrix": [[-2, -3, -1], [0, 2, -1], [3, 0, -1]], "nearest_image_Å": 12.7, "means_over_directions_in_r²SCAN": {"optical_permittivity": 3.1, "static_permittivity": 10.1, "mean_longitudinal_optical_phonon_meV": 108}, "masses_of_one_band_and_valley_in_HSE06": {"electron": {"density_of_states": 0.38, "harmonic_mean": 0.38}, "hole": {"density_of_states": 2.1, "harmonic_mean": 0.9}}}, "notes_on_the_results": {"notes_with_values_in_HSE06_unless_they_name_another_method": ["This C_Al–C_O(-1) lies 0.12 eV above the lowest that was found at that charge, and so is metastable. The level between the two charges' lowest states is at 6.36 eV from the valence band's edge.", "C_Al–C_O(-2) is never the lowest charge (a negative U), by at least 0.64 eV: -1 and -3 are equal at 5.72 eV from the valence band's edge."]}, "run_times": ["HSE06 relaxation and search for lower electronic states in our DFT code, 4 runs (190 atoms): 19 to 34 s each on one H100.", "HSE06 in our DFT code: both charges' relaxations, the points of both curves, and the searches for lower electronic states (190 atoms): 151 s on one H100.", "HSE06 relaxation of the perfect supercell, and band edges in the primitive cell, in our DFT code (190 atoms): 22 s on one H200.", "HSE06 electron–phonon couplings with the band edges in our DFT code (190 atoms): 104 s on one H100.", "DD-r²SCAN in our DFT code: both charges' relaxations, the points of both curves, and the searches for lower electronic states (190 atoms): 250 s on one H100.", "DD-r²SCAN relaxation of the perfect supercell, and band edges in the primitive cell, in our DFT code (190 atoms): 14 s on one H200.", "HISS in our DFT code: both charges' relaxations, the points of both curves, and the searches for lower electronic states (190 atoms): 327 s on one H100.", "HISS relaxation of the perfect supercell, and band edges in the primitive cell, in our DFT code (190 atoms): 28 s on one H200.", "r²SCAN in our DFT code: both charges' relaxations, the points of both curves, and the searches for lower electronic states (190 atoms): 575 s on 32 vCPUs (Intel Xeon 6975P-C).", "r²SCAN relaxation of the perfect supercell, and band edges in the primitive cell, in our DFT code (190 atoms): 12 s on 32 vCPUs (AMD EPYC)."]}